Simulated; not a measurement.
{"formula": "Cu2HfTe2S", "space_group": "C2/m", "property": "point defect", "of": {"defect": "S vacancy"}, "method": {"name": "HSE06 supercell at one k-point, with the atoms held where r²SCAN left them after a search in PBEsol, and corrected for its size", "program": "VASP 6.6.1, with our DFT code for the band gap and the permittivities, our DFT code for the step to the valence-band top, and pydefect 0.10.1 for the correction", "known_error": "Seven anion vacancies' levels were 0.5 eV from measured ones on average; those tests had no host whose gap r²SCAN closes. Any check of this hybrid's levels against measurement, here or in the notes, used r²SCAN's step from the supercell's highest filled level to the valence-band top. None was repeated with the hybrid's own step, which is used here. That step is calculated in our DFT code, and is taken to be the same in VASP."}, "notes": ["Charges from +2 to −2 were calculated, in a supercell of 48 atoms whose images lie 10.8 Å apart. There, at one mean-value k-point, away from Γ, VASP relaxed 13 defect structures with PBEsol, and then, with r²SCAN, the best at each charge that the defect held. A relaxation stops, often at its first step in the second functional, once it is predicted to gain under 4 meV more in the first or 8 meV in the second, and that gain is counted. One that runs out of steps may have up to 50 meV left. The size correction (after Kumagai and Oba) uses a static permittivity of 10 to 26 by axis, from our DFT code's perturbation theory with r²SCAN. That functional gives this crystal a direct gap of only 0.38 eV, so the permittivity is a rough one, from a coarse k-mesh that avoids the points of high symmetry.", "The remaining notes are on the crystal's structure and ground state.", "r²SCAN puts Cu's and Ag's filled d levels too high, so such a compound's gap is typically 0.6 to 1.1 eV too narrow, and can close."], "caution": "Some of these results are doubtful; see the notes after them.", "values": {"host_band_gap_eV": 0.4, "stable_charges": [2, 0], "further_charges_may_be_stable": true, "transition_levels": [{"charges": "+2/0", "above_valence_band_eV": 0.05, "below_conduction_band_eV": 0.36}]}, "structure": {"cell": {"a": 20.422, "b": 3.977, "c": 7.238, "beta": 103.85}, "sites": [["Cu", "4i", 0.0536, 0, 0.1445], ["Cu", "4i", 0.2872, 0, 0.5806], ["Hf", "4i", 0.3565, 0, 0.9692], ["Te", "4i", 0.0689, 0, 0.7899], ["Te", "4i", 0.2511, 0, 0.2164], ["S", "4i", 0.403, 0, 0.6972]], "relaxed_in": "r²SCAN", "starting_structure": "a calculated one from the Open Quantum Materials Database"}, "ground_state": {"method": "r²SCAN", "program": "our DFT code", "energy_above_hull_meV_per_atom": 53, "magnetic_order": "none"}, "notes_on_the_results": {"notes": ["VASP then ran HSE06 on four of the defect's structures and on the perfect cell, with the atoms held. Those are the states that were stable in r²SCAN or might become so, and the hybrid hasn't tested any other charge. The valence-band top is the perfect cell's highest level, moved by HSE06's own step from its k-point to the true top, and the gap of 0.4 eV is HSE06's by our DFT code. Spin–orbit coupling is left out, and may narrow that gap by up to a few tenths of an eV. The step from the perfect cell's highest filled level to the valence-band top is 0.65 eV, by two HSE06 runs in our DFT code on r²SCAN's structures: the perfect supercell at its one k-point, and the crystal's own cell on a k-mesh. Having only one k-point shifts that level, usually downwards through the exact exchange, and counting the step from it cancels that error.", "As the Fermi level rises through the gap, the defect's charge goes from +2 to 0. (+2/0) lies 0.05 eV above the valence-band top and 0.36 eV below the conduction-band bottom. It takes more than one electron at once, but there the charge +1 lies 0.05 eV higher, so near that a negative U isn't shown. No negative state was found to be stable in the gap (though the crossing (0/−1) lies only 0.37 eV inside the conduction band).", "Counting from the valence-band top, the study from r²SCAN's energies, in the same gap, has no level in the gap.", "At a charge of +2, its 3 nearest Cu (at first 2.31 to 2.36 Å away) move by 0.5 to 0.7 Å outwards, and its nearest Hf (at first 2.38 Å away) moves about 0.45 Å outwards. At a charge of 0, one Cu atom nearby moves 4.2 Å, into the empty site, and then has 4 Cu at 2.36 to 2.82 Å, 2 Te at 2.75 Å and 2 Hf at 2.78 to 3.14 Å.", "That near the valence-band top, and at so high a charge, (+2/0) may not lie in the gap at all, given the error of the correction for the cell's size.", "At a charge of 0 it has in effect become Cu on S's site beside a vacancy of Cu. No barrier to that change was calculated, so a plain vacancy may persist, with other levels. Only the nearest neighbours are listed, so longer bonds may be left out."]}, "run_times": {"this_property": ["Our DFT code, r²SCAN single point, 2 runs (12 atoms): 11 s (36 k-points) and 32 s (150 k-points) on 4 vCPUs (Intel Xeon).", "Our DFT code, r²SCAN single point with band energies, 2 runs (12 atoms, 96 k-points): 9 s (bands at 31 k-points) and 17 s (bands at 138 k-points) on 16 vCPUs (Intel Xeon).", "Our DFT code, r²SCAN single point with band energies, 4 runs (12 atoms): from 24 s (96 k-points, bands at 13 k-points) to 30 s (96 k-points, bands at 26 k-points) on 4 vCPUs (Intel Xeon), summing to 1.8 min.", "Our DFT code, HSE06 single point with band energies, 3 runs (12 atoms, 80 k-points): from 5.5 min (bands at 2 k-points) to 8.9 min (bands at 10 k-points) on 16 vCPUs (Intel Xeon), summing to 21 min.", "Our DFT code, HSE06 single point (12 atoms, 80 k-points): 3.6 min on 16 vCPUs (Intel Xeon).", "Our DFT code, r²SCAN DFPT permittivity and Born charges with their ground state (12 atoms, 36 k-points): 6.4 min on 16 vCPUs (Intel Xeon).", "Our DFT code, r²SCAN DFPT Γ-point phonons with their ground state (12 atoms, 36 k-points): 25 min on 16 vCPUs (Intel Xeon).", "pydefect, finite-size charge corrections, 17 runs: 2 to 3 s each on 4 vCPUs (AMD EPYC), summing to 42 s.", "Our DFT code, HSE06 single point of the perfect supercell for the step to the valence-band top (48 atoms, 1 k-point): 38 s on 16 vCPUs (Intel Xeon).", "Our DFT code, HSE06 single point with band edges for the step to the valence-band top (12 atoms, 84 k-points): 58 s on 16 vCPUs (Intel Xeon).", "Its runs, timed or not, include those on the perfect crystal, and the semilocal search for the defect's structures."]}}